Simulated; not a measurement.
{"formula": "Sc8Ru2Al", "space_group": "Imm2", "property": "Bader charges", "method": {"name": "r²SCAN, with Bader's analysis of the density", "program": "our DFT code", "known_error": "In our tests on over 100 crystals, our DFT code's and VASP's mean charges of an element differed by 0.01 e in the median, and by about 0.3 e at most, in perchlorates, where our DFT code's match a calculation with all the electrons."}, "notes": ["Sites are numbered by element in the order of the structure's list, and are given only where an element's atoms differ by 0.05 e or more.", "A Bader charge is not an oxidation state: in a salt it's usually smaller, and in an alloy it also counts how the atoms share the space.", "Our own script averages the atoms' charges, and gives any maximum of the density on a bond between two like atoms of a non-metal or metalloid to those atoms.", "Electrons between the atoms, as in an electride, count as an atom's unless the density has a maximum there."], "structure": {"cell": {"a": 4.864, "b": 14.676, "c": 6.434}, "sites": [["Sc", "2a", 0, 0, 0], ["Sc", "2b", 0, 0.5, 0.2285], ["Sc", "4d", 0, 0.1691, 0.646], ["Sc", "4d", 0, 0.2083, 0.1111], ["Sc", "4d", 0, 0.3884, 0.7876], ["Ru", "4d", 0, 0.3301, 0.4108], ["Al", "2a", 0, 0, 0.4339]], "relaxed_in": "r²SCAN", "starting_structure": "a calculated one from the Alexandria database"}, "values": {"mean_charges_e": {"Sc": 1.26, "Ru": -3.69, "Al": -2.67}, "charges_of_unlike_sites_e": {"Sc1": 1.2, "Sc2": 1.29, "Sc3": 1.33, "Sc4": 1.23, "Sc5": 1.23}, "mean_basin_volumes_Å3": {"Sc": 13.7, "Ru": 40.7, "Al": 38.4}}, "ground_state": {"method": "r²SCAN", "program": "our DFT code", "energy_above_hull_meV_per_atom": 44, "magnetic_order": "none"}, "run_times": {"this_property": ["Our DFT code, r²SCAN single point with Bader charges (11 atoms, 432 k-points): 20 s on 16 vCPUs (AMD EPYC)."]}}